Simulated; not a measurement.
{"material": "amorphous Ti₃₁Zr₂₈Hf₂₆La₁₅ oxide", "family": "amorphous high-κ oxides", "design": {"base": "Hf", "second": "La", "second_percent": 15, "third": "Zr", "third_percent": 28, "fourth": "Ti", "fourth_percent": 31, "nitrogen": 0}, "nominal_atomic_percent": {"Hf": 8.89, "La": 5.13, "O": 65.81, "Ti": 10.6, "Zr": 9.57}, "method": "One cell of this glass, which learned potentials quenched from the melt and DFT then relaxed. One cell's values scatter about the glass's. Springs kept the hot anions from pairing. So fast a quench leaves more disorder than a real glass has, and the composition may really crystallise or unmix. VASP then calculated the cells in r²SCAN+rVV10 at one k-point, without spin. A cell counts as relaxed if no force is over 0.15 eV/Å. A learned potential proposes how the ions follow a strain or a field, and directions in which it slides are pinned. That can leave one cell's modulus a fifth too high. The moduli are Voigt's averages, an upper bound. Neighbours are counted within 1.32 times the cation's usual distance to its three nearest anions, and their means are over the cations. The mean bond length averages each kind of bond's median. The formation energy is from the elements' crystals and molecules, whose runs had their own cutoff and k-meshes, with no correction. The electrons' responses are plain r²SCAN's. The spectrum is of independent electrons on a finer mesh, with the empty bands raised by HSE06's shift. Tauc's line is fitted where α is 30,000 to 200,000 per cm, and no gap is given where it ends well below the cells' lowest transitions. The index is at 633 nm, from ε∞ in a finite field, with that spectrum's dispersion.", "check_against_measurements": {"summary": "Against measurements on dense films and bulk glasses of oxides and oxynitrides, this method's mean error, and its root-mean-square error in a change, were: density 1% low and 5% (45 cases); Young's modulus 18% low and 21% (29 cases); index 1% high and 3% (34 cases); dielectric constant κ 3% low and 37% (76 cases); Tauc gap 13% low and 23% (31 cases, and 1 with no value). Over amorphous materials of all sorts, they were 1% high and 2% for 50 bond lengths, and 1% high and 13% for 53 coordination numbers. No formation energy or thermal conductivity was compared.", "properties": {"density": {"bar": "met", "least_change_taken_as_resolved": "12%"}, "Young's modulus": {"bar": "missed, with an error in a change of 21% (23% among films), against a bar of 11% and 64% for predicting no change", "least_change_taken_as_resolved": "26%"}, "refractive index": {"bar": "missed, with an error in a change of 4.1% among films, against a bar of 3.5% and 19% for predicting no change", "least_change_taken_as_resolved": "7%"}, "dielectric constant κ": {"bar": "missed, with an error in a change of 37% (45% among films), against a bar of 15% and 90% for predicting no change", "least_change_taken_as_resolved": "57%"}, "Tauc gap": {"bar": "missed, with an error in a change of 23%, against a bar of 9% and 39% for predicting no change", "least_change_taken_as_resolved": "26%"}, "mean bond length": {"bar": "missed, with an error in a change of 2.7% among films, against a bar of 2% and 22% for predicting no change", "least_change_taken_as_resolved": "4%"}, "mean coordination number": {"bar": "missed, with an error in a change of 13% (15% among films), against a bar of 10% and 69% for predicting no change", "least_change_taken_as_resolved": "17%"}}}, "atoms_in_the_cell": {"Hf": 9, "La": 6, "O": 67, "Ti": 11, "Zr": 9}, "density_g_per_cm3": 6.321, "youngs_modulus_gpa": 103.829, "mean_coordination": 6.4, "mean_bond_length_angstrom": 2.156, "formation_energy_ev_per_atom": -3.61, "static_dielectric_constant": 31.767, "refractive_index": 2.204, "tauc_gap_ev": 4.624, "bulk_modulus_gpa": 98.605, "shear_modulus_gpa": 39.195, "electronic_dielectric_constant": 4.669, "hse06_gap_between_levels_at_gamma_ev": 4.512, "failures": [], "structure_from_the_learned_potential": {"cubic_cell_side_angstrom": 10.847, "positions_angstrom": {"Hf": [[5.546, 0.259, 4.997], [2.912, 8.353, 2.078], [4.8, 7.473, 5.386], [7.562, 4.896, 10.407], [7.557, 2.022, 1.481], [7.761, 2.552, 6.377], [5.295, 3.442, 3.766], [7.309, 6.195, 7.096], [1.733, 6.289, 10.52]], "La": [[5.604, 1.297, 9.352], [10.154, 0.915, 8.805], [2.315, 5.347, 3.549], [2.489, 10.003, 7.121], [8.965, 4.8, 3.894], [10.837, 3.418, 0.977]], "O": [[0.51, 2.889, 9.318], [2.966, 6.568, 5.712], [3.265, 6.255, 1.494], [9.582, 9.845, 4.196], [6.888, 7.194, 5.234], [8.795, 5.122, 1.579], [0.223, 8.957, 7.682], [3.751, 10.329, 1.645], [5.803, 5.405, 0.62], [0.54, 5.759, 1.222], [0.374, 4.047, 3.555], [4.457, 3.421, 9.731], [8.843, 1.273, 0.018], [4.909, 8.242, 0.96], [1.464, 2.004, 6.692], [2.325, 8.382, 0.07], [7.241, 9.448, 0.546], [0.43, 1.216, 4.323], [9.916, 8.557, 1.901], [4.942, 1.437, 3.329], [5.204, 6.302, 7.026], [9.445, 2.737, 5.213], [6.96, 4.972, 8.582], [3.097, 7.963, 8.199], [2.257, 1.507, 2.482], [1.633, 0.42, 9.017], [8.998, 0.479, 6.76], [5.822, 7.919, 9.165], [4.171, 3.485, 1.915], [1.346, 5.589, 8.617], [3.322, 0.611, 5.149], [3.158, 3.869, 7.503], [6.044, 9.806, 3.297], [2.625, 3.355, 4.794], [7.301, 1.468, 4.623], [0.267, 4.463, 6.257], [0.296, 0.199, 0.41], [3.198, 1.512, 10.795], [7.106, 10.42, 8.937], [8.108, 7.01, 10.36], [4.631, 9.359, 5.941], [6.969, 3.546, 2.83], [4.03, 10.019, 9.656], [1.308, 9.553, 4.997], [9.69, 7.298, 4.262], [4.951, 5.43, 3.83], [2.231, 4.184, 10.814], [7.331, 7.291, 2.507], [8.206, 0.187, 2.347], [4.247, 7.843, 3.462], [9.583, 4.683, 10.106], [9.327, 2.438, 2.502], [3.72, 6.113, 9.778], [5.172, 2.698, 5.656], [8.052, 8.346, 7.737], [5.808, 0.892, 0.948], [9.0, 2.928, 7.908], [7.154, 9.766, 5.44], [6.997, 3.029, 10.709], [1.45, 9.815, 2.547], [10.825, 7.278, 10.054], [9.332, 9.392, 9.767], [9.385, 6.24, 7.668], [7.523, 4.522, 5.901], [1.452, 7.417, 3.19], [6.402, 0.9, 6.941], [3.761, 1.386, 7.846]], "Ti": [[9.949, 7.975, 8.507], [3.349, 2.419, 6.245], [3.874, 1.591, 1.789], [4.133, 8.219, 9.718], [1.872, 0.248, 3.92], [0.189, 8.629, 3.784], [7.641, 10.231, 7.128], [5.701, 9.937, 1.56], [7.364, 8.684, 9.692], [4.092, 4.572, 0.153], [0.657, 3.05, 5.252]], "Zr": [[5.509, 6.61, 2.178], [3.203, 5.907, 7.598], [9.643, 6.81, 0.876], [2.174, 10.569, 10.837], [7.983, 8.474, 4.016], [2.492, 2.577, 9.073], [10.377, 4.507, 8.2], [9.199, 0.997, 4.021], [9.318, 10.252, 0.81]]}}, "structure_relaxed_by_dft": {"cubic_cell_side_angstrom": 10.848, "positions_angstrom": {"Hf": [[5.548, 0.265, 5.005], [2.909, 8.359, 2.082], [4.798, 7.457, 5.377], [7.562, 4.894, 10.412], [7.54, 2.019, 1.511], [7.754, 2.561, 6.379], [5.272, 3.455, 3.78], [7.31, 6.202, 7.087], [1.723, 6.289, 10.532]], "La": [[5.612, 1.289, 9.366], [10.157, 0.908, 8.807], [2.304, 5.35, 3.543], [2.493, 9.994, 7.107], [8.958, 4.766, 3.878], [10.831, 3.392, 0.969]], "O": [[0.505, 2.89, 9.309], [2.971, 6.552, 5.712], [3.269, 6.254, 1.495], [9.594, 9.825, 4.225], [6.894, 7.203, 5.226], [8.748, 5.121, 1.557], [0.222, 8.966, 7.683], [3.748, 10.335, 1.651], [5.799, 5.409, 0.598], [0.535, 5.751, 1.241], [0.387, 4.025, 3.56], [4.466, 3.42, 9.73], [8.828, 1.278, 0.036], [4.89, 8.242, 0.954], [1.471, 2.002, 6.693], [2.322, 8.382, 0.073], [7.237, 9.458, 0.537], [0.433, 1.21, 4.327], [9.94, 8.575, 1.89], [4.943, 1.45, 3.335], [5.213, 6.311, 7.034], [9.458, 2.729, 5.231], [6.98, 4.978, 8.575], [3.114, 7.969, 8.194], [2.251, 1.506, 2.475], [1.643, 0.425, 9.021], [9.008, 0.475, 6.742], [5.821, 7.916, 9.177], [4.171, 3.495, 1.917], [1.346, 5.593, 8.621], [3.328, 0.609, 5.145], [3.169, 3.863, 7.509], [6.036, 9.832, 3.298], [2.65, 3.355, 4.793], [7.308, 1.476, 4.622], [0.268, 4.456, 6.259], [0.288, 0.232, 0.4], [3.198, 1.52, 10.802], [7.116, 10.418, 8.936], [8.117, 7.018, 10.36], [4.641, 9.353, 5.934], [6.946, 3.555, 2.841], [4.047, 10.029, 9.686], [1.33, 9.559, 4.973], [9.675, 7.275, 4.188], [4.945, 5.452, 3.84], [2.23, 4.182, 10.808], [7.31, 7.323, 2.478], [8.225, 0.174, 2.369], [4.258, 7.863, 3.456], [9.594, 4.695, 10.115], [9.312, 2.447, 2.522], [3.709, 6.121, 9.784], [5.182, 2.679, 5.663], [8.049, 8.339, 7.738], [5.799, 0.891, 0.963], [8.988, 2.926, 7.918], [7.167, 9.779, 5.436], [6.996, 3.032, 10.743], [1.447, 9.823, 2.528], [10.82, 7.279, 10.068], [9.33, 9.389, 9.76], [9.392, 6.246, 7.672], [7.532, 4.532, 5.888], [1.46, 7.425, 3.197], [6.419, 0.903, 6.947], [3.774, 1.377, 7.839]], "Ti": [[9.955, 7.968, 8.512], [3.357, 2.423, 6.255], [3.875, 1.6, 1.798], [4.134, 8.226, 9.726], [1.879, 0.239, 3.922], [0.176, 8.626, 3.753], [7.648, 10.237, 7.127], [5.698, 9.93, 1.555], [7.37, 8.674, 9.688], [4.091, 4.569, 0.148], [0.659, 3.045, 5.252]], "Zr": [[5.496, 6.601, 2.164], [3.203, 5.907, 7.605], [9.642, 6.802, 0.896], [2.171, 10.577, 0.004], [7.973, 8.481, 4.001], [2.495, 2.561, 9.074], [10.378, 4.499, 8.204], [9.207, 0.984, 4.05], [9.315, 10.264, 0.803]]}}, "run_times": ["melt and quench on the learned potential PET-MAD-S 1.6 (with VASP's single points, to correct its pressure), 6 runs (97 to 102 atoms): 6,197 to 8,776 s each on 4 vCPUs (AMD EPYC, Intel Xeon).", "r²SCAN+rVV10 relaxation in VASP, 6 runs (97 to 102 atoms): 475 to 2,487 s each on 16 vCPUs (AMD EPYC, Intel Xeon).", "r²SCAN response to a field in VASP, 4 runs (97 to 102 atoms): 2,515 to 4,021 s each on 16 vCPUs (AMD EPYC, Intel Xeon).", "r²SCAN+rVV10 force constants in VASP, 4 runs (97 to 102 atoms): 973 to 1,687 s each on 16 vCPUs (AMD EPYC).", "r²SCAN+rVV10 elastic constants in VASP, 6 runs (97 to 102 atoms): 878 to 4,073 s each on 16 vCPUs (AMD EPYC, Intel Xeon).", "HSE06 levels in VASP, 4 runs (97 to 102 atoms): 390 to 550 s each on 16 vCPUs (AMD EPYC, Intel Xeon).", "r²SCAN optical spectrum in VASP, 4 runs (97 to 102 atoms): 934 to 1,312 s each on 16 vCPUs (AMD EPYC, Intel Xeon)."]}